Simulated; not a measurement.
{"formula": "ZrPtZnIn", "space_group": "F-43m", "property": "orbital make-up of the electronic states", "method": {"name": "r²SCAN, with Löwdin's projections of the states", "program": "our DFT code", "known_error": "In our tests on 61 crystals, our DFT code and VASP agreed within 0.05 eV on a centre and 1 point on a share nine times in ten, but another choice of orbitals often changes a share by 10 to 60% of itself, and typically moves a centre by 0.1 eV, or by 0.3 for an early metal's d and 0.7 for a metal's p."}, "notes": ["Our DFT code projects the states on free atoms' orbitals, made orthogonal by Löwdin's method, and our own script averages over energy, so counts and shares are approximate.", "A shell's centre is the mean energy of the middle 80% of its filled states, over all its element's atoms, and its marks are the means around their 10% and 90% points. Its count includes its share of the bonds, so a formally empty shell has one too.", "In our tests against measurement (in arXiv:1505.05245 and arXiv:2007.11150), r²SCAN put the d states of Zn and Cd 1.6 to 3.2 eV too high.", "Energies are from the Fermi level, and states are counted down to −12 eV, or −17 for Zr 4d, Zn 3d, In 5s and In 5p. A shell may have gaps between its marks, so its centre is a mean and needn't be a level. Weight in a distant band can pull a mark far out, and the centre too.", "Densities of states are of both spins, and are converged to about 5%, except beside narrow peaks and in dips. Those at the Fermi level are averaged over about 0.1 eV, so beside a steep edge they take in its tail.", "The rest of the states lies in shells that aren't named, such as most elements' outer s, or in no orbital, as between the atoms. Most metals' empty p shells aren't projected on, so their neighbours' counts and shares take in part of that weight.", "These states are calculated without spin–orbit coupling, which would split In 5p and Pt 5d."], "structure": {"cell": {"a": 6.59}, "sites": [["Zr", "4a", 0, 0, 0], ["Pt", "4c", 0.25, 0.25, 0.25], ["Zn", "4d", 0.75, 0.75, 0.75], ["In", "4b", 0.5, 0.5, 0.5]], "relaxed_in": "r²SCAN", "starting_structure": "a calculated one from the Alexandria database"}, "values": {"filled_shells": {"Zr 4d": {"electrons_per_atom": 3.3, "centre_eV": -3.08, "lower_mark_eV": -6.6, "upper_mark_eV": -0.9}, "Pt 5d": {"electrons_per_atom": 9.0, "centre_eV": -4.12, "lower_mark_eV": -5.4, "upper_mark_eV": -2.5}, "Zn 3d": {"electrons_per_atom": 9.9, "centre_eV": -8.27, "lower_mark_eV": -8.5, "upper_mark_eV": -8.0}, "In 5s": {"electrons_per_atom": 1.2, "centre_eV": -7.27, "lower_mark_eV": -9.4, "upper_mark_eV": -2.7}, "In 5p": {"electrons_per_atom": 2.8, "centre_eV": -3.99, "lower_mark_eV": -7.3, "upper_mark_eV": -1.2}}, "states_at_the_fermi_level_per_eV_per_atom": 0.36, "mean_states_per_eV_per_atom_in_ranges_from_the_fermi_level": {"−1.5 to 0 eV": 0.3, "−0.3 to 0 eV": 0.29, "0 to 0.3 eV": 0.46, "0 to 1.5 eV": 0.78}, "shares_at_the_fermi_level_percent": {"Zr 4d": 43, "In 5p": 16, "Pt 5d": 14, "In 5s": 3, "the rest": 23}, "states_at_the_fermi_level_per_eV_per_atom_of_its_element": {"Zr 4d": 0.62, "Pt 5d": 0.21, "Zn 3d": 0.007, "In 5s": 0.044, "In 5p": 0.23}}, "ground_state": {"method": "r²SCAN", "program": "our DFT code", "energy_above_hull_meV_per_atom": 95, "magnetic_order": "none"}, "notes_on_the_results": {"notes": ["Within 1.5 eV of the Fermi level the density of states, per eV and atom and averaged over about 0.1 eV, is highest (2.18) at +1.10 eV. It stays above half of that from +0.88 to +1.23 eV. Within 1.5 eV of the Fermi level it is lowest (0.14) at −0.90 eV."]}, "run_times": {"this_property": ["Our DFT code, r²SCAN single point with density of states (4 atoms, 9×9×9 k-mesh, 17×17×17 k-mesh for the density of states): 18 s on 4 vCPUs (AMD EPYC)."]}}